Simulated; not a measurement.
{"formula": "MnCr2Se6", "space_group": "C2/m", "property": "band gap", "method": {"name": "HSE06, without phonons or spin–orbit coupling", "program": "dft", "known_error": "In our tests HSE06 left no gap in two magnets that are measured to have one of about 1 eV or more."}, "notes": ["The calculation keeps the crystal's symmetry, so it could miss a gap that needs orbitals or charges to order, or atoms to pair.", "The remaining notes are on the crystal's structure and ground state.", "Without a U, r²SCAN+rVV10 can turn an insulating sulfide or selenide with moments into a metal, as r²SCAN did GaV₄S₈ in our tests, though most such metals had no gap in HSE06 either.", "r²SCAN+rVV10 can give a metal moments that are too large, or that the real one lacks, and can choose the wrong order."], "values": {"band_gap_eV": 0.0}, "structure": {"cell": {"a": 12.906, "b": 3.535, "c": 8.343, "beta": 104.61}, "sites": [["Mn", "2a", 0, 0, 0], ["Cr", "4i", 0.3315, 0, 0.6628], ["Se", "4i", 0.0285, 0, 0.3052], ["Se", "4i", 0.3072, 0, 0.3591], ["Se", "4i", 0.3628, 0, 0.9713]], "relaxed_in": "r²SCAN+rVV10", "starting_structure": "a calculated one from the Alexandria database"}, "ground_state": {"method": "r²SCAN+rVV10", "program": "dft", "energy_above_hull_meV_per_atom": 17, "band_gap_eV": 0.0, "magnetic_order": "ferromagnetic"}, "notes_on_the_results": {"notes": ["Neither spin has a gap at the Fermi level in HSE06."]}, "run_times": {"this_property": ["HSE06 single point with band energies, 2 runs (9 atoms, 96 k-points, bands at 7 k-points, spin-polarised): 2.6 to 3.0 h each on 16 vCPUs (AMD EPYC).", "PBEsol+U single point, 6 runs (9 atoms, 16 k-points, spin-polarised): 7 to 10 s each on 4 vCPUs (AMD EPYC), summing to 52 s.", "PBEsol+U search for the lowest filling of the orbitals (9 atoms, 16 k-points, spin-polarised, light settings): 54 s on 4 vCPUs (AMD EPYC).", "Together these used 90 vCPU-hours."]}}